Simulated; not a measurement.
{"formula": "Ba3Ag2Zn", "space_group": "Pnma", "property": "relaxed structure and formation energy", "method": {"name": "r²SCAN", "program": "dft", "known_error": "On alloys and other crystals with few anions or none in our tests, it missed measured formation enthalpies by 0.05 eV per atom and volumes by 1.5% on average. Its competing phases and elements may have used any of our builds. Put on one zero, their energies agreed within 0.13 meV per atom in nine of ten, but about one magnetic run in fifty ended in another state."}, "notes": ["A learned potential took the relaxation's first steps, and DFT finished it. No distortion of lower symmetry was looked for, except any that an order of spins or orbitals brings, so the crystal may be unstable against one.", "The hull is built from a list of measured and predicted phases of these elements, in the same method. Most of those were relaxed by a learned potential and then loosely by DFT, which in a few left the potential's cell as it was.", "In our tests the cohesive energies of 22 transition metals missed by 0.4 eV per atom on average, and a compound carries its elements' errors in proportion.", "The states at the Fermi level are averaged over about 0.1 eV.", "A label such as Ba1 counts that element's sites, in the structure's order.", "The formation energy is relative to bcc Ba, fcc Ag and hcp Zn.", "Our list of phases has no other structure of this formula, so none was compared."], "values": {"formation_energy_eV_per_atom": -0.215, "energy_above_hull_meV_per_atom": 26, "cohesive_energy_eV_per_atom": 2.44, "band_gap_eV": 0.0, "states_at_fermi_level_per_eV_per_atom": 0.76, "unenhanced_sommerfeld_coefficient_mJ_per_K2_per_mol_of_atoms": 1.79, "density_g_per_cm3": 5.22, "volume_Å3_per_atom": 36.78, "magnetic_order": "none", "dimensions_of_bonding": 3, "is_polar": false, "nearest_neighbours_Å": {"Ag–Zn": 2.71, "Ba–Zn": 3.38}, "neighbours": {"Ba1": "1 Zn at 3.45 Å, 5 Ag (2 at 3.57, 2 at 3.62 and 1 at 3.85 Å) and 5 Ba (1 at 4.42, 2 at 4.45 and 2 at 4.48 Å)", "Ba2": "2 Zn at 3.38 Å, 4 Ag (2 at 3.42, 1 at 3.50 and 1 at 3.69 Å) and 5 Ba (1 at 4.18, 2 at 4.34 and 2 at 4.45 Å)", "Ba3": "3 Zn (1 at 3.45 and 2 at 3.56 Å), 5 Ag (2 at 3.49, 1 at 3.57 and 2 at 3.58 Å) and 6 Ba at 4.18 to 4.42 Å", "Ag1": "1 Zn at 2.93 Å and 7 Ba at 3.42 to 3.85 Å", "Ag2": "2 Zn at 2.71 Å (119° apart) and 7 Ba at 3.50 to 3.69 Å", "Zn": "3 Ag (2 at 2.71 and 1 at 2.93 Å) and 6 Ba (2 at 3.38, 2 at 3.45 and 2 at 3.56 Å)"}, "lowest_mixture_of_other_formulas": [{"formula": "BaAg", "space_group": "Pnma", "share_of_atoms": 0.667, "formation_energy_eV_per_atom": -0.267, "structure_is_from": "the Materials Project"}, {"formula": "Ba2Zn3", "space_group": "Immm", "share_of_atoms": 0.208, "formation_energy_eV_per_atom": -0.215, "structure_is_from": "Alexandria"}, {"formula": "Ba2Zn", "space_group": "I4/mmm", "share_of_atoms": 0.125, "formation_energy_eV_per_atom": -0.149, "structure_is_from": "the Materials Project"}], "energy_above_that_mixture_meV_per_atom": 26}, "structure": {"cell": {"a": 13.55, "b": 4.678, "c": 13.925}, "sites": [["Ba", "4c", 0.0589, 0.25, 0.1246], ["Ba", "4c", 0.2108, 0.25, 0.8053], ["Ba", "4c", 0.378, 0.25, 0.0576], ["Ag", "4c", 0.2977, 0.25, 0.4839], ["Ag", "4c", 0.4687, 0.25, 0.8168], ["Zn", "4c", 0.1197, 0.25, 0.3651]], "relaxed_in": "r²SCAN", "before_relaxation": {"source": "a calculated one from the Alexandria database", "space_group": "Pnma", "cell": {"a": 13.575, "b": 4.796, "c": 13.782}, "sites": [["Ba", "4c", 0.0561, 0.25, 0.1261], ["Ba", "4c", 0.2124, 0.25, 0.8034], ["Ba", "4c", 0.3788, 0.25, 0.0598], ["Ag", "4c", 0.299, 0.25, 0.4877], ["Ag", "4c", 0.4694, 0.25, 0.8172], ["Zn", "4c", 0.1218, 0.25, 0.369]]}}, "notes_on_the_results": {"notes": ["No lower state came from starting with parallel or opposed spins."]}, "run_times": {"relaxation_and_ground_state": ["The learned potential PET-MAD, first guess at the structure, which DFT may not use (24 atoms): 12 s on 4 vCPUs (AMD EPYC).", "r²SCAN single point (24 atoms, 12 k-points, spin-polarised): 2.9 min on 4 vCPUs (Intel Xeon).", "r²SCAN single point, 12 runs (light settings): from 16 s (24 atoms, 40 k-points) to 5.0 min (48 atoms, 24 k-points, spin-polarised) on 16 vCPUs, summing to 17 min.", "r²SCAN relaxation, 2 runs (24 atoms): 27 s (108 k-points, 2 steps) and 1.8 min (48 k-points, 8 steps) on 16 vCPUs (Intel Xeon).", "r²SCAN single point with band energies (24 atoms, 48 k-points, bands at 87 k-points): 80 s on 16 vCPUs (Intel Xeon).", "Together these used 5.6 vCPU-hours."]}}